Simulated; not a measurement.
{"formula": "TbZnPO", "space_group": "R-3m", "property": "orbital make-up of the electronic states", "method": {"name": "r²SCAN, with Löwdin's projections of the states", "program": "our DFT code", "known_error": "In our tests on 61 crystals, our DFT code and VASP agreed within 0.05 eV on a centre and 1 point on a share nine times in ten, but another choice of orbitals often changes a share by 10 to 60% of itself, and typically moves a centre by 0.1 eV, or by 0.3 for an early metal's d and 0.7 for a metal's p."}, "notes": ["Our DFT code projects the states on free atoms' orbitals, made orthogonal by Löwdin's method, and our own script averages over energy, so counts and shares are approximate.", "A shell's centre is the mean energy of the middle 80% of its filled states, over all its element's atoms, and its marks are the means around their 10% and 90% points. Its count includes its share of the bonds, so a formally empty shell has one too.", "What a shell has below the lowest energy that is counted, as in the 2s bands of N, O and F, is left out, so its count can be short.", "In our tests against measurement (in arXiv:1505.05245 and arXiv:2007.11150), r²SCAN put the d states of Zn and Cd 1.6 to 3.2 eV too high.", "Energies are from the valence-band top, and states are counted down to −12 eV, or −17 for Zn 3d. A shell may have gaps between its marks, so its centre is a mean and needn't be a level. Weight in a distant band can pull a mark far out, and the centre too.", "The shares of the highest filled and the lowest empty state are means over any states that are degenerate with them. Those within 0.3 eV can differ, since a flatter band nearby can outweigh that state.", "The rest of the states lies in shells that aren't named, such as most elements' outer s, or in no orbital, as between the atoms. Most metals' empty p shells aren't projected on, so their neighbours' counts and shares take in part of that weight.", "The d shell of Tb is wide enough to take in part of the neighbours' states, so its weight in the filled states can be too high.", "The remaining notes are on the crystal's structure and ground state.", "Tb is calculated as trivalent, with its 4f electrons held in the core, so their moment and levels are left out. Its PAW file is pslibrary's, regenerated with an added f projector that was set by agreement with VASP.", "Tb's filled 4f level can really lie above the anions' bands, and narrow the gap greatly.", "The gap in r²SCAN is typically 20 to 30% too narrow, by our tests."], "caution": "The crystal's structure or ground state is in some doubt; see the notes after the results.", "structure": {"cell": {"a": 3.885, "c": 30.356}, "sites": [["Tb", "6c", 0, 0, 0.12], ["Zn", "6c", 0, 0, 0.3037], ["P", "6c", 0, 0, 0.3875], ["O", "6c", 0, 0, 0.1946]], "relaxed_in": "r²SCAN", "starting_structure": "a calculated one, made by putting other elements into a structure from the Materials Project or the Crystallography Open Database and relaxing it with the learned potential PET-OMat"}, "values": {"filled_shells": {"Tb 5d": {"electrons_per_atom": 1.5, "centre_eV": -4.62, "lower_mark_eV": -7.6, "upper_mark_eV": -2.0}, "Zn 3d": {"electrons_per_atom": 10.0, "centre_eV": -7.46, "lower_mark_eV": -7.8, "upper_mark_eV": -6.9}, "P 3p": {"electrons_per_atom": 4.6, "centre_eV": -3.01, "lower_mark_eV": -6.4, "upper_mark_eV": -1.1}, "O 2p": {"electrons_per_atom": 4.9, "centre_eV": -4.47, "lower_mark_eV": -5.5, "upper_mark_eV": -3.2}}, "shares_within_0.3_eV_of_the_valence_band_top_percent": {"P 3p": 83, "Tb 5d": 6, "Zn 3d": 5, "O 2p": 3, "the rest": 3}, "shares_within_0.3_eV_of_the_conduction_band_bottom_percent": {"Tb 5d": 65, "O 2p": 8, "P 3p": 3, "the rest": 23}, "shares_of_the_highest_filled_state_percent": {"P 3p": 86, "Zn 3d": 6, "O 2p": 4, "Tb 5d": 3, "the rest": 2}, "shares_of_the_lowest_empty_state_percent": {"Tb 5d": 79, "O 2p": 7, "P 3p": 1, "the rest": 13}}, "ground_state": {"method": "r²SCAN", "program": "our DFT code", "energy_above_hull_meV_per_atom": 0, "magnetic_order_without_4f_moments": "none"}, "notes_on_the_results": {"notes": ["The remaining notes are on the crystal's structure and ground state.", "Learned potentials relaxed some other structures of this formula and put them higher, and DFT didn't calculate them, so one may still be lower."]}, "run_times": {"this_property": ["Our DFT code, r²SCAN single point with density of states (8 atoms, 8×8×8 k-mesh, 17×17×17 k-mesh for the density of states): 26 s on 16 vCPUs (Intel Xeon)."]}}